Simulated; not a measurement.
{"formula": "OsPS", "space_group": "P2_1/c", "property": "infrared spectrum", "method": {"name": "r²SCAN, from the harmonic vibrations at Γ and the Born charges", "program": "dft", "known_error": "In our tests of r²SCAN on 200 measured infrared and Raman lines of 41 crystals, half of the frequencies were within 1.6% and nine in ten within 7%, soft ones worst, but no intensity was compared with a measurement."}, "notes": ["By symmetry, the optical modes are 9Ag + 9Bg, seen in Raman spectra alone; and 8Au + 7Bu, seen in infrared spectra alone.", "Only a few kinds of bond are examined in naming a mode's motion, so it may also stretch others.", "The lines are at their harmonic, transverse frequencies. Stability away from Γ wasn't calculated. Intensities are areas, averaged over directions and for a mole of the formula as it's written. A relative one has the largest as 100, and is null where symmetry forbids the line. Brackets give the direction of the field that is absorbed. Only the main shares of the kinetic energy are given.", "The values leave out spin–orbit coupling."], "caution": "Some of these results are doubtful; see the notes after them.", "values": {"infrared_active_lines": 15, "strongest_line_cm-1": 318, "its_intensity_km_per_mol": 458, "total_intensity_km_per_mol": 1729, "highest_polar_longitudinal_frequency_cm-1": 474, "lines": [{"frequency_cm-1": 148, "symmetry": "Au (∥ b)", "relative_intensity": 0, "raman_active": false, "kinetic_energy": "Os 96%"}, {"frequency_cm-1": 149, "symmetry": "Bg", "relative_intensity": null, "raman_active": true, "kinetic_energy": "Os 87%"}, {"frequency_cm-1": 154, "symmetry": "Ag", "relative_intensity": null, "raman_active": true, "kinetic_energy": "Os 86%"}, {"frequency_cm-1": 161, "symmetry": "Ag", "relative_intensity": null, "raman_active": true, "kinetic_energy": "Os 91%"}, {"frequency_cm-1": 165, "symmetry": "Bg", "relative_intensity": null, "raman_active": true, "kinetic_energy": "Os 91%"}, {"frequency_cm-1": 171, "symmetry": "Au (∥ b)", "relative_intensity": 0, "raman_active": false, "kinetic_energy": "Os 93%"}, {"frequency_cm-1": 186, "symmetry": "Bu (⊥ b)", "relative_intensity": 0, "raman_active": false, "kinetic_energy": "Os 100%"}, {"frequency_cm-1": 217, "symmetry": "Bg", "relative_intensity": null, "raman_active": true, "kinetic_energy": "Os 99%"}, {"frequency_cm-1": 219, "symmetry": "Ag", "relative_intensity": null, "raman_active": true, "kinetic_energy": "Os 98%"}, {"frequency_cm-1": 290, "symmetry": "Ag", "relative_intensity": null, "raman_active": true, "kinetic_energy": "P 62%, S 25%"}, {"frequency_cm-1": 290, "symmetry": "Bg", "relative_intensity": null, "raman_active": true, "kinetic_energy": "P 49%, S 38%"}, {"frequency_cm-1": 300, "symmetry": "Au (∥ b)", "relative_intensity": 65, "raman_active": false, "kinetic_energy": "P 58%, S 29%"}, {"frequency_cm-1": 318, "symmetry": "Bu (⊥ b)", "relative_intensity": 100, "raman_active": false, "kinetic_energy": "S 54%, Os 23%, P 23%", "motion": "stretches Os–S"}, {"frequency_cm-1": 319, "symmetry": "Au (∥ b)", "relative_intensity": 15, "raman_active": false, "kinetic_energy": "S 65%, P 28%", "motion": "stretches Os–S"}, {"frequency_cm-1": 323, "symmetry": "Bu (⊥ b)", "relative_intensity": 97, "raman_active": false, "kinetic_energy": "P 69%, Os 17%"}, {"frequency_cm-1": 335, "symmetry": "Ag", "relative_intensity": null, "raman_active": true, "kinetic_energy": "S 85%", "motion": "stretches Os–S"}, {"frequency_cm-1": 342, "symmetry": "Bg", "relative_intensity": null, "raman_active": true, "kinetic_energy": "S 85%", "motion": "stretches Os–S"}, {"frequency_cm-1": 359, "symmetry": "Au (∥ b)", "relative_intensity": 23, "raman_active": false, "kinetic_energy": "P 77%"}, {"frequency_cm-1": 362, "symmetry": "Ag", "relative_intensity": null, "raman_active": true, "kinetic_energy": "P 66%, S 28%"}, {"frequency_cm-1": 366, "symmetry": "Bu (⊥ b)", "relative_intensity": 11, "raman_active": false, "kinetic_energy": "P 50%, S 49%"}, {"frequency_cm-1": 370, "symmetry": "Bg", "relative_intensity": null, "raman_active": true, "kinetic_energy": "P 74%, S 22%"}, {"frequency_cm-1": 380, "symmetry": "Ag", "relative_intensity": null, "raman_active": true, "kinetic_energy": "P 49%, S 49%", "motion": "stretches P–S"}, {"frequency_cm-1": 393, "symmetry": "Bg", "relative_intensity": null, "raman_active": true, "kinetic_energy": "P 86%"}, {"frequency_cm-1": 396, "symmetry": "Ag", "relative_intensity": null, "raman_active": true, "kinetic_energy": "P 87%"}, {"frequency_cm-1": 403, "symmetry": "Bu (⊥ b)", "relative_intensity": 3, "raman_active": false, "kinetic_energy": "P 65%, S 34%"}, {"frequency_cm-1": 406, "symmetry": "Au (∥ b)", "relative_intensity": 6, "raman_active": false, "kinetic_energy": "P 52%, S 48%", "motion": "stretches P–S"}, {"frequency_cm-1": 409, "symmetry": "Bu (⊥ b)", "relative_intensity": 36, "raman_active": false, "kinetic_energy": "S 50%, P 45%", "motion": "stretches Os–S"}, {"frequency_cm-1": 413, "symmetry": "Au (∥ b)", "relative_intensity": 12, "raman_active": false, "kinetic_energy": "S 50%, P 46%", "motion": "stretches Os–S"}, {"frequency_cm-1": 440, "symmetry": "Bg", "relative_intensity": null, "raman_active": true, "kinetic_energy": "S 62%, P 38%", "motion": "stretches P–S"}, {"frequency_cm-1": 441, "symmetry": "Ag", "relative_intensity": null, "raman_active": true, "kinetic_energy": "S 87%", "motion": "stretches Os–S"}, {"frequency_cm-1": 466, "symmetry": "Au (∥ b)", "relative_intensity": 4, "raman_active": false, "kinetic_energy": "S 74%, P 24%", "motion": "stretches Os–S"}, {"frequency_cm-1": 470, "symmetry": "Bu (⊥ b)", "relative_intensity": 7, "raman_active": false, "kinetic_energy": "S 74%, P 24%", "motion": "stretches Os–S"}, {"frequency_cm-1": 513, "symmetry": "Bg", "relative_intensity": null, "raman_active": true, "kinetic_energy": "S 67%, P 33%", "motion": "stretches Os–S"}]}, "structure": {"cell": {"a": 5.775, "b": 5.779, "c": 5.84, "beta": 110.77}, "sites": [["Os", "4e", 0.2267, 0.0027, 0.2078], ["P", "4e", 0.3496, 0.1229, 0.626], ["S", "4e", 0.1632, 0.6225, 0.309]], "relaxed_in": "r²SCAN", "starting_structure": "a calculated one from the Materials Project"}, "ground_state": {"method": "r²SCAN", "program": "dft", "energy_above_hull_meV_per_atom": 74, "magnetic_order": "none"}, "notes_on_the_results": {"notes": ["The second strongest line, at 323 cm⁻¹, is 97% as strong as the strongest, so a small error could make them change places.", "The Born charges, as means over directions and each element's atoms, are −5.15 for Os, 3.13 for P and 2.02 for S.", "The remaining notes are on the crystal's structure and ground state.", "The crystal lies 74 meV per atom above another structure of this formula, one from our own calculations in space group P2_1/c too but with its atoms arranged differently.", "At its size, the gap in r²SCAN is typically 20 to 40% too narrow, by our tests, and can be under half the real one."]}, "run_times": {"this_property": ["r²SCAN DFPT Γ-point phonons, permittivity and Born charges with their ground state (12 atoms, 150 k-points, further k-points of its own for the field's response): 39 s on 16 vCPUs (AMD EPYC)."]}}